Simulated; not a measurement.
{"formula": "AgAlTe2", "space_group": "I-42d", "property": "an insulator's band gap by Slater's half-occupation idea, a semilocal stand-in for GW", "method": {"name": "the DFT-1/2 method, starting from the crystal as relaxed in r²SCAN+rVV10", "program": "VASP 6.6.1; Quantum ESPRESSO 7.5 for the free atoms' tabulated potentials", "run_in": "PBEsol-1/2", "in_general": "Ferreira, Marques and Teles's method (2008) adds to PBEsol the change in an atom's potential on losing half an electron, cut off to give the widest gap. It is self-consistent, without spin–orbit coupling. Against Tran and Blaha's measured gaps (2017), ours average 0.3 eV too wide for 32 semiconductors (at worst 1.0), and too narrow for five wide-gap oxides (0.5), seven wide-gap halides (1.0), and copper(I) oxide and halides (0.9). Quantum ESPRESSO's atomic code gives that change in the potential, and VASP the levels. Our own scripts trim the change, add it to the PAW data, choose the shells and radii, and find the band edges.", "caveats": ["Its base functional and its rule for d shells were kept here partly because the alternatives overshot measured gaps further, and this crystal may have been among those compared."]}, "structure": {"cell": {"a": 6.344, "c": 12.019}, "sites": [["Ag", "4a", 0, 0, 0], ["Al", "4b", 0, 0, 0.5], ["Te", "8d", 0.2706, 0.25, 0.125]], "relaxed_in": "r²SCAN+rVV10", "starting_structure": "a measured one from the Crystallography Open Database"}, "values": {"band_gap_in_PBEsol-1/2_in_eV": 2.33, "excess_of_the_least_direct_gap_over_the_band_gap_in_PBEsol-1/2_in_eV": 0}, "notes_on_the_results": {"notes": ["Band gap in PBEsol-1/2, by VASP, on the structure that r²SCAN+rVV10 gave: 2.33 eV, direct, at Γ.", "In plain PBEsol, the valence top's projection on the atoms' orbitals is 69% Te p and 29% Ag d. Half an electron was taken from each of Te 5p and Ag 4d.", "The radii were scanned on a coarser k-mesh, where plain PBEsol gives a gap of 1.11 eV. With Te 5p's potential cut off at 1.85, 2.17 and 2.54 Å, the gap is 2.14, 2.32 and 2.14 eV, against 1.37 without it, so 2.17 Å was taken. With Ag 4d's potential cut off at 0.99, 1.16 and 1.35 Å, the gap is 2.28, 2.32 and 2.27 eV, against 1.87 without it, so 1.15 Å was taken, at the peak of a curve through those.", "With the correction, the projection is 70% Te p and 29% Ag d at the valence top, and 41% Te s, 35% Al s, 12% Te p and 11% Ag s at the conduction bottom. Only 49% of the bottom projects on the atoms' orbitals, so much of it lies outside their spheres, which those shares don't show.", "Band gap in r²SCAN+rVV10 itself, by our DFT code in the ground state: 1.71 eV, direct, at Γ."]}, "run_times": {"this_calculation": ["VASP, PBEsol-1/2 ground state and band-edge search, with the coarser runs that choose the correction (8 atoms, 36 k-points): 4.5 min on 16 vCPUs (AMD EPYC)."]}}